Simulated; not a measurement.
{"formula": "Ni5Zn6", "space_group": "Immm", "property": "Bader charges", "method": {"name": "r²SCAN, with Bader's analysis of the density", "program": "our DFT code", "known_error": "In our tests on over 100 crystals, our DFT code's and VASP's mean charges of an element differed by 0.01 e in the median, and by about 0.3 e at most, in perchlorates, where our DFT code's match a calculation with all the electrons."}, "notes": ["Sites are numbered by element in the order of the structure's list, and are given only where an element's atoms differ by 0.05 e or more.", "A Bader charge is not an oxidation state: in a salt it's usually smaller, and in an alloy it also counts how the atoms share the space.", "Our own script averages the atoms' charges, and gives any maximum of the density on a bond between two like atoms of a non-metal or metalloid to those atoms.", "Electrons between the atoms, as in an electride, count as an atom's unless the density has a maximum there."], "structure": {"cell": {"a": 4.024, "b": 5.58, "c": 12.017}, "sites": [["Ni", "2a", 0, 0, 0], ["Ni", "4i", 0, 0, 0.3235], ["Ni", "4j", 0.5, 0, 0.1614], ["Zn", "4h", 0, 0.2302, 0.5], ["Zn", "8l", 0, 0.2619, 0.1602]], "relaxed_in": "r²SCAN", "starting_structure": "a calculated one from the Alexandria database"}, "values": {"mean_charges_e": {"Ni": -0.27, "Zn": 0.23}, "charges_of_unlike_sites_e": {"Ni1": -0.31, "Ni2": -0.32, "Ni3": -0.21}, "mean_basin_volumes_Å3": {"Ni": 12.3, "Zn": 12.2}}, "ground_state": {"method": "r²SCAN", "program": "our DFT code", "energy_above_hull_meV_per_atom": 36, "magnetic_order": "none"}, "run_times": {"this_property": ["Our DFT code, r²SCAN single point with Bader charges (11 atoms, 648 k-points): 87 s on 4 vCPUs (Intel Xeon)."]}}